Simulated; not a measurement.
{"formula": "Mg4Pd3Au", "space_group": "R-3m", "property": "relaxed structure and formation energy", "method": {"name": "r²SCAN", "program": "dft", "known_error": "On alloys and other crystals with few anions or none in our tests, it missed measured formation enthalpies by 0.05 eV per atom and volumes by 1.5% on average. Its competing phases and elements may have used any of our builds. Put on one zero, their energies agreed within 0.13 meV per atom in nine of ten, but about one magnetic run in fifty ended in another state."}, "notes": ["A learned potential took the relaxation's first steps, and DFT finished it. No distortion of lower symmetry was looked for, except any that an order of spins or orbitals brings, so the crystal may be unstable against one.", "The values with spin–orbit coupling rest on a further run, with no atom moved. All the others leave it out.", "The hull is built from a list of measured and predicted phases of these elements, in the same method. Most of those were relaxed by a learned potential and then loosely by DFT, which in a few left the potential's cell as it was.", "In our tests the cohesive energies of 22 transition metals missed by 0.4 eV per atom on average, and a compound carries its elements' errors in proportion.", "The states at the Fermi level are averaged over about 0.1 eV.", "A label such as Mg1 counts that element's sites, in the structure's order.", "The formation energy is relative to hcp Mg, fcc Pd (ferromagnetic in r²SCAN, unlike the real metal; the moments lower that metal by about 10 meV per Pd atom) and fcc Au.", "Our list of phases has no other structure of this formula, so none was compared."], "structure": {"cell": {"a": 4.502, "c": 22.066}, "sites": [["Mg", "6c", 0, 0, 0.1232], ["Mg", "6c", 0, 0, 0.3734], ["Pd", "3a", 0, 0, 0], ["Pd", "6c", 0, 0, 0.2503], ["Au", "3b", 0, 0, 0.5]], "relaxed_in": "r²SCAN", "before_relaxation": {"source": "a calculated one from the Alexandria database", "space_group": "R-3m", "cell": {"a": 4.549, "c": 22.215}, "sites": [["Mg", "6c", 0, 0, 0.1233], ["Mg", "6c", 0, 0, 0.3734], ["Pd", "3a", 0, 0, 0], ["Pd", "6c", 0, 0, 0.2502], ["Au", "3b", 0, 0, 0.5]]}}, "values": {"formation_energy_eV_per_atom": -0.689, "energy_above_hull_meV_per_atom": 4, "cohesive_energy_eV_per_atom": 3.51, "band_gap_eV": 0.0, "states_at_fermi_level_per_eV_per_atom": 0.32, "unenhanced_sommerfeld_coefficient_mJ_per_K2_per_mol_of_atoms": 0.75, "density_g_per_cm3": 7.89, "volume_Å3_per_atom": 16.14, "magnetic_order": "none", "formation_energy_with_spin_orbit_eV_per_atom": -0.689, "band_gap_with_spin_orbit_eV": 0.0, "states_at_fermi_level_with_spin_orbit_per_eV_per_atom": 0.32, "dimensions_of_bonding": 3, "is_polar": false, "nearest_neighbours_Å": {"Mg–Pd": 2.72, "Mg–Au": 2.77}, "neighbours": {"Mg1": "5 Pd (1 at 2.72, 3 at 2.75 and 1 at 2.81 Å), 3 Au at 2.77 Å and 6 Mg (3 at 3.18 and 3 at 3.23 Å)", "Mg2": "7 Pd (1 at 2.72, 3 at 2.75 and 3 at 2.77 Å), 1 Au at 2.79 Å and 6 Mg (3 at 3.14 and 3 at 3.18 Å)", "Pd1": "8 Mg (2 at 2.72 and 6 at 2.75 Å) and 6 Pd at 3.18 Å", "Pd2": "8 Mg at 2.72 to 2.81 Å, 3 Pd at 3.18 Å and 3 Au at 3.19 Å", "Au": "8 Mg (6 at 2.77 and 2 at 2.79 Å) and 6 Pd at 3.19 Å"}, "lowest_mixture_of_other_formulas": [{"formula": "MgPd", "space_group": "Pm-3m", "share_of_atoms": 0.5, "formation_energy_eV_per_atom": -0.717, "structure_is_from": "the Materials Project"}, {"formula": "Mg2PdAu", "space_group": "Fm-3m", "share_of_atoms": 0.5, "formation_energy_eV_per_atom": -0.668, "structure_is_from": "the Materials Project"}], "energy_above_that_mixture_meV_per_atom": 4}, "notes_on_the_results": {"notes": ["The relaxed crystal is itself among the listed phases, one from Alexandria.", "No lower state came from starting with parallel spins."]}, "run_times": {"relaxation_and_ground_state": ["The learned potential PET-MAD, first guess at the structure, which DFT may not use (8 atoms): 11 s on 4 vCPUs (AMD EPYC).", "r²SCAN single point, 5 runs (8 atoms): from 4 s (256 k-points, light settings) to 11 s (256 k-points, spin-polarised, light settings) on 4 vCPUs, summing to 38 s.", "r²SCAN relaxation (8 atoms, 256 k-points, 4 steps): 13 s on 4 vCPUs (Intel Xeon).", "r²SCAN single point with band energies (8 atoms, 392 k-points, bands at 180 k-points): 7 s on 16 vCPUs (Intel Xeon).", "r²SCAN single point with density of states (8 atoms, 196 k-points, 1,568-point k-mesh for the density of states): 8 s on 4 vCPUs (AMD EPYC).", "r²SCAN+SOC single point with density of states (8 atoms, 196 k-points, 1,568-point k-mesh for the density of states): 17 s on 16 vCPUs (AMD EPYC).", "Together these used 11 vCPU-minutes."]}}